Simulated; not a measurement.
{"property": "core-level binding energies and their shifts (XPS)", "surface": "hydroxylated α-Al₂O₃(0001), with 15.3 bridging OH per nm²", "species": "What this step leaves on the surface.", "step": "Co-reactant's ligand exchange, on hydroxylated α-Al₂O₃(0001), with 15.3 bridging OH per nm²: first AlBr₃ monomer binds at O–H and loses Br as HBr; and in this step H₂O replaces the grafted group's Br with OH, releasing HBr", "equation": "O–AlBr₂* + H₂O → O–AlBr(OH)* + HBr", "notation": "A star marks what is bound to the surface. The atoms before a grafted atom count the surface's hydrogens that its ligands have taken, and it may be bonded to more.", "molecules": ["AlBr₃, aluminium tribromide", "H₂O, water", "HBr, hydrogen bromide"], "structure_from": "r²SCAN+rVV10 in our DFT code relaxed it, after a search with a learned potential. In that functional the step's energy is +0.20 eV, where a negative one is downhill. That doesn't show that the step occurs, and the product may have lower forms.", "series": ["Core levels after a step on several surfaces: first AlBr₃ monomer binds at X–H and loses Br as HBr; and in this step H₂O replaces the grafted group's Br with OH, releasing HBr, changing the surface", "Core levels after a step on hydroxylated α-Al₂O₃(0001), with 15.3 bridging OH per nm²: first AlL₃ binds at O–H and loses L as HL; and in this step H₂O replaces the grafted group's L with OH, releasing HL, changing the ligand L"], "slab": "The slab was cut from the bulk crystal, with 4 Al–O₃–Al layers, of which the lowest is held. Each outer Al was replaced by three H. Its back is bare and relaxed. Here its cell has 50 Al, 85 O, 21 H and Br in all, on 1.37 nm², which makes 0.73 of the added species per nm².", "definition": "A binding energy is the energy that takes one electron out of that atom's core shell, with the other electrons relaxed and the nuclei held, as in the main line of an X-ray photoelectron spectrum (XPS). It counts from the clean face's vacuum level, with the substrate's own lines held where they are on the clean face, as spectra are aligned in practice. A measured spectrum counts from the sample's Fermi level, and so lies several eV lower, so it's the distances between the lines here, the substrate's included, that compare with one. A shift is this line less the other, so that a positive one is a higher binding energy. Its initial-state part is the change in the depth of the shell's Kohn–Sham level without a hole, and its final-state part is the rest, which is negative where the hole is better screened. Satellites, multiplets and vibrations are left out.", "method": "Plane-wave PAW DFT in VASP 6.6.1, in r²SCAN, HSE06 and PBEsol, all on that one structure, with a cutoff of 450 eV, real-space projectors, Gaussian smearing of 0.05 eV, the Γ point, and the Coulomb kernel cut off across the vacuum. The PAW files are Al_GW, O, H and Br_GW. Each energy is the difference of two self-consistent total energies, with and without the hole (ΔSCF). The hole is spherical and has no spin, and the rest of the core is frozen. The runs have no spin. The electron leaves the slab. Our own classical correction turns the thin slab, with a hole in every cell, into a thick solid with one hole. It treats the hole as a charge in a layered dielectric (after Komsa and Pasquarello, Phys. Rev. Lett. 110, 095505, 2013), whose permittivity is the slab's own answer to a field in r²SCAN. With a hole the bands' fillings are held, with few or no empty bands, so VASP's warnings of too few bands and of their order are expected. The energy is minimised until a step gains under 3 meV, or for at most 16 steps (twice, if those still gain over 30), in PBEsol from the ground state's orbitals, and then in each other functional from the last one's. That aims at the state which grows out of the ground state, though where the hole pulls an empty level down, electrons can drift into it. Charges are Bader's, from critic2, and count the hole's own. They're only a rough guide to a shift, since a hole makes its atom's basin swell, and the border between two atoms of one element moves easily. So a species' gain of Bader electrons overstates what the hole draws from the slab, most of all where its atom is bonded to the surface. A bond here is a distance within about 0.4 Å of the sum of two covalent radii. For H that is 0.3 Å, so a line's fragment may be named without an H that bridges to the surface.", "scale": "The calculation gives only differences, so each functional is made to match one measured line of each element, which no shift depends on: Al 2p3/2 at 72.7 eV from the Fermi level in aluminium (as given by Preobrajenski et al., 2021), with HSE06 made to match r²SCAN on AlCl3 gas instead; Br 3d5/2 at 77.36 eV in HBr gas (as given by Beach, 1985); O 1s at 539.9 eV in H2O gas (as given by Ozaki et al., 2016). ", "known_errors": "Our lab check was on OH, water and small molecules on oxides, half of them on TiO₂. r²SCAN missed 14 measured shifts between two lines of one element in one sample by 0.30 eV on average, or 11% of their mean size (HSE06 by 0.31 eV and PBEsol by 0.29 eV), and by 1.1 at most, and had the right sign in 14 of the 14 of 0.2 eV or more. It missed 4 distances between lines of unlike elements by 0.34 eV on average, or 0.16% (HSE06 by 0.26 eV and PBEsol by 0.53 eV), and by 0.5 at most. That met our own marks. It had no case like this one, with such a species on this sort of substrate, so these values' errors may be larger. The scale of Al is set in a metallic crystal, and carries over to other materials less well. On such scales r²SCAN's binding energies of gases were off from measurements by -0.1 to +0.1 eV for Sn, -1.2 to -0.3 eV for Ti, -1.1 to -0.3 eV for Cr, +0.3 to +0.4 eV for Fe and +0.2 to +0.9 eV for Co (at most 0.3%), and no other element was tested. A distance between such a line and another element's has that error too, and shifts between like compounds should be surer. On the molecules by which we chose the PAW files, r²SCAN's shifts differed on average from those of all-electron PySCF, whose whole core relaxes, by 0.15 eV for Al (6%; 6 molecules; 0.09 eV in the final-state part alone), 0.08 eV for Br (3%; 4 molecules; 0.01 eV in the final-state part alone) and 0.03 eV for O (2%; 8 molecules; 0.05 eV in the final-state part alone). In tests on a few insulators and semiconductors, a line moved by 0.03 eV on average and 0.16 at most with the holes twice as far apart, at the same coverage (21 holes, in PBEsol); by 0.03 eV on average and 0.10 at most with a thicker slab (9 holes, in PBEsol); by 0.01 eV on average and 0.08 at most with a finer k-mesh (15 holes, in PBEsol); by 0.03 eV on average and 0.13 at most with a cutoff of 600 eV and exact projectors (9 holes, in r²SCAN). Between our thin slabs of one compound, the distance of the substrate's own lines from each other varies by up to about 0.4 eV (0.7 in SrTiO₃). No shift of a surface species from a free molecule was checked against measurements, and such a one also has the error of the face's vacuum level. The lines are for this coverage, and include the field of the species in the other cells. In three PBEsol tests outside metals, a quarter of the coverage moved a line by 0.14 to 0.37 eV, or 14 to 27% of the species' change to the vacuum level. A line also depends on its structure: bonds 0.02 Å shorter moved one molecule's Hf 4f by 0.22 eV.", "doubts_on_the_structure": ["Each line's atom is described by its bonds in the structure that was used."], "substrate": {"about": "Its own lines are of a hole on one atom near the clean slab's middle, which is only 4 Å under its outermost atoms, moved by their initial-state shifts to the mean of that element's atoms there.", "binding_energy_eV": {"Al 2p3/2": {"r²SCAN": 77.52, "HSE06": 77.42, "PBEsol": 77.28}, "O 1s": {"r²SCAN": 534.24, "HSE06": 534.16, "PBEsol": 534.34}}, "standard_deviation_of_those_atoms'_levels_in_r²SCAN_eV": {"Al": 0.13, "O": 0.04}, "electronic_permittivity_in_the_slab's_middle_in_r²SCAN": 3.1, "change_of_the_vacuum_level_from_the_clean_face's_in_r²SCAN_eV": 1.07}, "lines": [{"line": "Al 2p3/2", "atom": "Al1", "which_is": "Al in AlBrHO, bonded to O and Br, and to 3 O of the surface", "atoms_like_it_with_itself": 1, "bond_lengths_ang": {"O": [1.78], "Br": [2.52], "surface O": [1.73, 1.95, 1.95]}, "height_over_the_clean_face's_outermost_heavy_atom_ang": 0.9, "binding_energy_eV": {"r²SCAN": 78.27, "HSE06": 78.21, "PBEsol": 78.05}, "shifts": [{"from": "the substrate's own line", "eV": {"r²SCAN": 0.74, "HSE06": 0.79, "PBEsol": 0.77}, "initial-state_part_in_r²SCAN_eV": 0.48, "final-state_part_in_r²SCAN_eV": 0.26}, {"from": "free AlBr3's Al bonded to 3 Br", "eV": {"r²SCAN": -4.01, "HSE06": -4.07, "PBEsol": -4.0}, "initial-state_part_in_r²SCAN_eV": -3.59, "final-state_part_in_r²SCAN_eV": -0.42}], "in_r²SCAN": {"bader_charge_without_and_with_the_hole_e": [2.47, 2.8], "species'_gain_of_bader_electrons_with_the_hole": 0.34, "correction_for_the_hole's_images_already_included_eV": 2.35}}, {"line": "Br 3d5/2", "atom": "Br2", "which_is": "Br in AlBrHO, bonded to Al", "atoms_like_it_with_itself": 1, "bond_lengths_ang": {"Al": [2.52]}, "hydrogen_bonds": ["accepted from O, 2.32 Å from the H"], "height_over_the_clean_face's_outermost_heavy_atom_ang": 2.8, "binding_energy_eV": {"r²SCAN": 72.74, "HSE06": 72.71, "PBEsol": 72.82}, "shifts": [{"from": "free AlBr3's Br bonded to Al", "eV": {"r²SCAN": -3.7, "HSE06": -3.73, "PBEsol": -3.62}, "initial-state_part_in_r²SCAN_eV": -2.79, "final-state_part_in_r²SCAN_eV": -0.91}], "in_r²SCAN": {"bader_charge_without_and_with_the_hole_e": [-0.8, 0.02], "species'_gain_of_bader_electrons_with_the_hole": 0.15, "correction_for_the_hole's_images_already_included_eV": 2.54}}, {"line": "O 1s", "atom": "O3", "which_is": "O in AlBrHO, bonded to H and Al", "atoms_like_it_with_itself": 1, "bond_lengths_ang": {"H": [0.96], "Al": [1.78]}, "hydrogen_bonds": ["accepted from O, 1.93 Å from the H"], "height_over_the_clean_face's_outermost_heavy_atom_ang": 2.1, "binding_energy_eV": {"r²SCAN": 535.2, "HSE06": 535.12, "PBEsol": 535.27}, "shifts": [{"from": "the substrate's own line", "eV": {"r²SCAN": 0.96, "HSE06": 0.96, "PBEsol": 0.93}, "initial-state_part_in_r²SCAN_eV": 0.08, "final-state_part_in_r²SCAN_eV": 0.88}, {"from": "free H2O's O bonded to 2 H", "eV": {"r²SCAN": -4.7, "HSE06": -4.78, "PBEsol": -4.63}, "initial-state_part_in_r²SCAN_eV": -2.24, "final-state_part_in_r²SCAN_eV": -2.46}], "in_r²SCAN": {"bader_charge_without_and_with_the_hole_e": [-1.46, -0.91], "species'_gain_of_bader_electrons_with_the_hole": 0.15, "correction_for_the_hole's_images_already_included_eV": 2.48}}, {"line": "O 1s", "atom": "O4", "which_is": "surface O bonded to H and 2 Al, and to Al of the species", "atoms_like_it_with_itself": 2, "bond_lengths_ang": {"H": [0.97], "Al": [1.86, 2.09], "species Al": [1.95]}, "height_over_the_clean_face's_outermost_heavy_atom_ang": 0.0, "binding_energy_eV": {"r²SCAN": 536.58, "HSE06": 536.5, "PBEsol": 536.55}, "shifts": [{"from": "the substrate's own line", "eV": {"r²SCAN": 2.34, "HSE06": 2.35, "PBEsol": 2.21}, "initial-state_part_in_r²SCAN_eV": 1.59, "final-state_part_in_r²SCAN_eV": 0.75}], "in_r²SCAN": {"bader_charge_without_and_with_the_hole_e": [-1.52, -0.98], "range_of_the_like_atoms'_initial-state_shifts_from_this_one_eV": [0.0, 0.34], "correction_for_the_hole's_images_already_included_eV": 2.22}}, {"line": "O 1s", "atom": "O5", "which_is": "surface O bonded to 2 Al, and to Al of the species", "atoms_like_it_with_itself": 1, "bond_lengths_ang": {"Al": [1.79, 1.87], "species Al": [1.73]}, "height_over_the_clean_face's_outermost_heavy_atom_ang": 0.0, "binding_energy_eV": {"r²SCAN": 534.05, "HSE06": 533.96, "PBEsol": 534.15}, "shifts": [{"from": "the substrate's own line", "eV": {"r²SCAN": -0.19, "HSE06": -0.19, "PBEsol": -0.19}, "initial-state_part_in_r²SCAN_eV": -0.62, "final-state_part_in_r²SCAN_eV": 0.43}], "in_r²SCAN": {"bader_charge_without_and_with_the_hole_e": [-1.65, -0.93], "correction_for_the_hole's_images_already_included_eV": 2.22}}], "agreement_of_the_functionals": {"shifts_whose_sign_they_agree_on": 7, "shifts_whose_sign_they_disagree_on": 0, "their_mean_span": "0.08 eV, or 3% of the shifts' mean size"}, "clean_face's_top_atoms'_binding_energies_in_r²SCAN_eV": ["O bonded to H and 2 Al, 0.0 Å deep: 535.89", "Al bonded to 6 O, 0.9 Å deep: 77.47", "Al bonded to 6 O, 1.2 Å deep: 77.80", "O bonded to 4 Al, 2.2 Å deep: 534.48"], "structure": {"about": "In Å, with z along the outward normal. The atoms with lines are numbered, and the rest of the species and the slab's nearest atoms follow.", "cell_ang": [[12.576, 0.0, 0.0], [-6.288, 10.891, 0.0], [0.0, 0.0, 20.0]], "atoms": ["Al1 0.00 0.00 0.00", "Br2 -1.31 1.11 1.86", "O3 0.77 -1.07 1.19", "O4 1.69 -0.33 -0.91", "O5 -1.14 -0.86 -0.98", "H 0.42 -1.06 2.08", "H 2.14 -0.74 -0.15", "Al -0.76 -2.38 -1.83", "Al 2.87 0.74 -1.87", "Al -2.51 -0.35 -2.14", "H 0.91 -2.52 -0.08", "O -0.11 1.75 -0.84", "Al 1.95 -1.93 -2.22", "H -2.61 1.05 -0.07", "H -0.18 2.35 -0.08", "H -3.51 -1.07 -0.07", "O -2.11 -1.94 -3.10", "O -2.81 1.16 -1.01", "O -3.71 -1.32 -0.98", "O 3.32 -2.39 -0.98", "O 3.13 -0.73 -3.10", "O 1.46 1.18 -3.08", "O 0.80 -2.82 -1.00", "O 2.45 2.25 -0.96", "O 0.40 -1.45 -3.12", "O -1.34 0.83 -3.10", "O 4.38 0.24 -1.00", "O -1.87 -3.54 -0.96", "H 4.09 -1.79 -0.95", "H -1.50 -3.78 -0.11"]}, "run_times": ["the ground state of a slab in VASP, in PBEsol and then r²SCAN and then HSE06, with its answer to a field (157 atoms): 1,146 s on 16 vCPUs (AMD EPYC).", "a core hole of a slab in VASP, in PBEsol and then r²SCAN and then HSE06, 5 runs (157 atoms): 607 to 805 s each on 16 vCPUs (AMD EPYC, Intel Xeon)."]}